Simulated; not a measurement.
{"formula": "CuSc6Se3S2", "space_group": "C2/m", "property": "Bader charges", "method": {"name": "r²SCAN, with Bader's analysis of the density", "program": "our DFT code", "known_error": "In our tests on over 100 crystals, our DFT code's and VASP's mean charges of an element differed by 0.01 e in the median, and by about 0.3 e at most, in perchlorates, where our DFT code's match a calculation with all the electrons."}, "notes": ["A Bader charge is not an oxidation state: in a salt it's usually smaller, and in an alloy it also counts how the atoms share the space.", "Our own script averages the atoms' charges, and gives any maximum of the density on a bond between two like atoms of a non-metal or metalloid to those atoms.", "Electrons between the atoms, as in an electride, count as an atom's unless the density has a maximum there."], "values": {"mean_charges_e": {"Cu": -2.09, "Sc": 1.6, "Se": -1.46, "S": -1.58}, "mean_basin_volumes_Å3": {"Cu": 26.7, "Sc": 11.3, "Se": 28.8, "S": 25.5}}, "structure": {"cell": {"a": 6.555, "b": 11.335, "c": 6.605, "beta": 109.3}, "sites": [["Cu", "2a", 0, 0, 0], ["Sc", "4i", 0.2477, 0, 0.7693], ["Sc", "8j", 0.2388, 0.1623, 0.2301], ["Se", "2d", 0, 0.5, 0.5], ["Se", "4h", 0, 0.1703, 0.5], ["S", "4g", 0, 0.3341, 0]], "relaxed_in": "r²SCAN", "starting_structure": "a calculated one from the Alexandria database"}, "ground_state": {"method": "r²SCAN", "program": "our DFT code", "energy_above_hull_meV_per_atom": 33, "magnetic_order": "none"}, "run_times": {"this_property": ["Our DFT code, r²SCAN single point with Bader charges (12 atoms, 448 k-points): 20 s on 16 vCPUs (AMD EPYC)."]}}